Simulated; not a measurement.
{"formula": "Y3MnPt12", "space_group": "P4/mmm", "property": "relaxed structure and formation energy", "method": {"name": "r²SCAN", "program": "our DFT code", "known_error": "On magnetic metals in our tests, it missed measured formation enthalpies by 0.08 eV per atom and volumes by 2% on average. Its competing phases and elements may have used any of our builds. Put on one zero, their energies agreed within 0.13 meV per atom in nine of ten, but about one magnetic run in fifty ended in another state."}, "notes": ["A learned potential took the relaxation's first steps, and DFT finished it. No distortion of lower symmetry was looked for, except any that an order of spins or orbitals brings, so the crystal may be unstable against one.", "The values with spin–orbit coupling rest on a further run, with no atom moved and the spins started along c. All the others leave it out. In our tests on six compounds, our DFT code and VASP differed by 0.01 eV per atom on average in the coupling's effect on the formation energy.", "The hull is built from a list of measured and predicted phases of these elements, in the same method. Most of those were relaxed by a learned potential and then loosely by DFT, which in a few left the potential's cell as it was.", "In our tests the cohesive energies of 22 transition metals missed by 0.4 eV per atom on average, and a compound carries its elements' errors in proportion.", "The states at the Fermi level are averaged over about 0.1 eV.", "A label such as Y1 counts that element's sites, in the structure's order.", "The formation energy is relative to hcp Y (ferromagnetic in r²SCAN, unlike the real metal; the moments lower that metal by about 40 meV per Y atom), antiferromagnetic δ-Mn (lower in r²SCAN than its usual form) and fcc Pt.", "Our list of phases has no other structure of this formula, so none was compared.", "r²SCAN can give a metal moments that are too large, or that the real one lacks, and can choose the wrong order."], "structure": {"cell": {"a": 4.058, "c": 16.182}, "sites": [["Y", "1a", 0, 0, 0], ["Y", "2g", 0, 0, 0.2557], ["Mn", "1b", 0, 0, 0.5], ["Pt", "1c", 0.5, 0.5, 0], ["Pt", "1d", 0.5, 0.5, 0.5], ["Pt", "2h", 0.5, 0.5, 0.2562], ["Pt", "4i", 0, 0.5, 0.128], ["Pt", "4i", 0, 0.5, 0.3849]], "relaxed_in": "r²SCAN", "before_relaxation": {"source": "a calculated one from the Alexandria database", "space_group": "P4/mmm", "cell": {"a": 4.092, "c": 16.243}, "sites": [["Y", "1a", 0, 0, 0], ["Y", "2g", 0, 0, 0.2554], ["Mn", "1b", 0, 0, 0.5], ["Pt", "1c", 0.5, 0.5, 0], ["Pt", "1d", 0.5, 0.5, 0.5], ["Pt", "2h", 0.5, 0.5, 0.2569], ["Pt", "4i", 0, 0.5, 0.128], ["Pt", "4i", 0, 0.5, 0.3853]]}}, "values": {"formation_energy_eV_per_atom": -0.905, "energy_above_hull_meV_per_atom": 16, "cohesive_energy_eV_per_atom": 6.14, "band_gap_eV": 0.0, "states_at_fermi_level_per_eV_per_atom": 0.8, "unenhanced_sommerfeld_coefficient_mJ_per_K2_per_mol_of_atoms": 1.89, "density_g_per_cm3": 16.59, "volume_Å3_per_atom": 16.65, "magnetic_order": "antiferromagnetic", "kind_of_order_is_decided_in_this_method": true, "net_moment_μB_per_formula_unit": 0.0, "formation_energy_with_spin_orbit_eV_per_atom": -0.864, "band_gap_with_spin_orbit_eV": 0.0, "states_at_fermi_level_with_spin_orbit_per_eV_per_atom": 0.78, "dimensions_of_bonding": 3, "is_polar": false, "nearest_neighbours_Å": {"Mn–Pt": 2.75, "Pt–Pt": 2.75, "Y–Pt": 2.87}, "neighbours": {"Y1 and Y2": "12 Pt at 2.87 to 2.91 Å [cuboctahedron]", "Mn": "12 Pt (8 at 2.75 and 4 at 2.87 Å) [cuboctahedron]", "Pt1 and Pt3": "4 Y at 2.87 Å and 8 Pt at 2.90 to 2.91 Å [cuboctahedron]", "Pt2": "8 Pt at 2.75 Å and 4 Mn at 2.87 Å [cuboctahedron]", "Pt4": "8 Pt (4 at 2.87 and 4 at 2.90 Å) and 4 Y at 2.90 Å [cuboctahedron]", "Pt5": "2 Mn at 2.75 Å, 8 Pt (2 at 2.75, 4 at 2.87 and 2 at 2.91 Å) and 2 Y at 2.91 Å [cuboctahedron]"}, "shortest_distances_of_other_pairs_Å": {"Y–Mn": 3.95}, "lowest_mixture_of_other_formulas": [{"formula": "YPt3", "space_group": "Pm-3m", "share_of_atoms": 0.75, "formation_energy_eV_per_atom": -1.057, "structure_is_from": "the Materials Project"}, {"formula": "MnPt3", "space_group": "Pm-3m", "share_of_atoms": 0.25, "formation_energy_eV_per_atom": -0.515, "structure_is_from": "the Materials Project"}], "energy_above_that_mixture_meV_per_atom": 16}, "run_times": {"relaxation_and_ground_state": ["The learned potential PET-OMat, first guess at the structure, which DFT may not use (16 atoms): 10 s on 4 vCPUs (AMD EPYC).", "Our DFT code, r²SCAN single point (16 atoms, 32 k-points, spin-polarised): 22 s on 4 vCPUs (Intel Xeon).", "Our DFT code, r²SCAN single point, 12 runs (spin-polarised): from 14 s (16 atoms, 196 k-points, light settings) to 4.1 min (32 atoms, 392 k-points) on 16 vCPUs (Intel Xeon), summing to 12 min.", "Our DFT code, r²SCAN relaxation, 2 runs (spin-polarised, 4 steps): 47 s (16 atoms, 243 k-points) and 6.3 min (32 atoms, 392 k-points) on 16 vCPUs (Intel Xeon).", "Our DFT code, r²SCAN single point with band energies (32 atoms, 392 k-points, bands at 112 k-points, spin-polarised): 5.6 min on 16 vCPUs (Intel Xeon).", "Our DFT code, r²SCAN single point with density of states (32 atoms, 49 k-points, 392-point k-mesh for the density of states, spin-polarised): 1.7 min on 16 vCPUs (Intel Xeon).", "Our DFT code, r²SCAN+SOC single point with density of states (32 atoms, 49 k-points, 392-point k-mesh for the density of states): 9.8 min on 16 vCPUs (Intel Xeon).", "Together these used 9.6 vCPU-hours."]}}